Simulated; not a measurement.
{"formula": "K2B4O5(OH)4·H2O", "space_group": "P-1", "property": "refractive index and optical absorption", "method": {"name": "r²SCAN by independent particles, moved to HSE06's gap, without excitons, local fields, phonons or spin–orbit coupling", "program": "dft", "known_error": "In our tests on 54 crystals with direct gaps over 1.2 eV, it missed the refractive index measured below the gap by 3% on average, while Abbe numbers were about a quarter too high, and absorption near the edge was often only half the measured."}, "notes": ["The onsets share the error of HSE06's gap. In our tests on 19 crystals other than halides to which it gave over 6 eV, HSE06 missed the measured gap, mostly an edge of absorption, by 0.65 eV on average, and was usually too narrow.", "The remaining notes are on the crystal's structure and ground state.", "The gap in r²SCAN is typically 20 to 30% too narrow, by our tests."], "values": {"refractive_index_at_long_wavelengths": 1.5, "electronic_permittivity": 2.26, "refractive_index_at_589_nm": 1.51, "refractive_index_at_589_nm_by_polarisation": {"at 52° from a": 1.49, "at 28° from c": 1.51, "at 44° from a": 1.54}, "birefringence_at_long_wavelengths": 0.046, "birefringence_at_589_nm": 0.047, "abbe_number": 89, "onset_of_direct_absorption_at_1_per_μm_eV": 7.53, "onset_above_band_gap_eV": 0.43, "onset_of_direct_absorption_at_10_per_μm_eV": 9.09, "direct_absorption_at_589_nm_per_μm": 0, "efficiency_of_an_ideal_solar_cell_0.5_μm_thick_by_direct_absorption_percent": 0.0}, "structure": {"cell": {"a": 7.136, "b": 7.817, "c": 8.953, "alpha": 68.42, "beta": 87.21, "gamma": 74.49}, "sites": [["K", "2i", 0.0917, 0.121, 0.2008], ["K", "2i", 0.2057, 0.5947, 0.1981], ["H", "2i", 0.0989, 0.7661, 0.505], ["H", "2i", 0.3508, 0.6598, 0.834], ["H", "2i", 0.3675, 0.9197, 0.0624], ["H", "2i", 0.3663, 0.6428, 0.5208], ["H", "2i", 0.5071, 0.8918, 0.7605], ["H", "2i", 0.4412, 0.2218, 0.3579], ["B", "2i", 0.1529, 0.2332, 0.5693], ["B", "2i", 0.2617, 0.1153, 0.8528], ["B", "2i", 0.292, 0.4334, 0.8255], ["B", "2i", 0.4625, 0.2655, 0.6496], ["O", "2i", 0.0202, 0.2624, 0.4483], ["O", "2i", 0.1171, 0.1437, 0.7257], ["O", "2i", 0.2049, 0.2902, 0.8969], ["O", "2i", 0.256, 0.9469, 0.9896], ["O", "2i", 0.2591, 0.5818, 0.8807], ["O", "2i", 0.3137, 0.2974, 0.523], ["O", "2i", 0.3474, 0.7519, 0.4182], ["O", "2i", 0.4125, 0.4344, 0.7008], ["O", "2i", 0.4577, 0.0978, 0.7891], ["O", "2i", 0.4551, 0.2372, 0.2453]], "relaxed_in": "r²SCAN", "starting_structure": "a measured one from the Crystallography Open Database"}, "ground_state": {"method": "r²SCAN", "program": "dft", "energy_above_hull_meV_per_atom": 0, "magnetic_order": "none"}, "notes_on_the_results": {"notes": ["Every transition is moved up by 1.18 eV, which makes the least direct gap 7.15 eV, as in HSE06. The band gap in HSE06 is 7.10 eV, and without phonons nothing is absorbed between the two.", "The transition across r²SCAN's least direct gap, at Γ, is weak: its Kane energy 2|p|²/m is 0.15 eV, as a mean over polarisations. That is summed over the 2 transitions within about 0.03 eV of the lowest. The first transition at that point whose mean Kane energy is 1 eV or more lies 2.69 eV higher.", "Direct absorption that is under 1 per μm, but can still matter in a thick piece, begins at the least direct gap of 7.15 eV.", "Some polarisation reaches 1 per μm at 7.27 eV, and at 7.92 eV all of them do, a spread of 0.65 eV. The first polarisation lies at 31° from b and the last at 23° from a, 83° apart.", "Up to 14 eV, the mean ε₂, smoothed by 0.1 eV, has peaks of 1.9 at 10.5 eV and 1.7 at 12.1 eV."]}, "run_times": {"this_property": ["HSE06 single point with band energies (44 atoms, 12 k-points, bands at 7 k-points): 26 s on 16 vCPUs (AMD EPYC).", "r²SCAN single point with independent-particle optics (44 atoms, 45 k-points, 210 bands, k·p interpolation between the k-points): 39 s on 16 vCPUs (AMD EPYC).", "r²SCAN single point with independent-particle optics (44 atoms, 45 k-points, 1 k-point for the optics, 78 empty bands): 18 s on 16 vCPUs (AMD EPYC).", "Together these used 22 vCPU-minutes."]}}